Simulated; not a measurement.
{"formula": "Rb2NaCrI6", "space_group": "C2/m", "property": "refractive index and optical absorption", "method": {"name": "r²SCAN+U+rVV10 by independent particles, moved to HSE06's gap, without excitons, local fields, phonons or spin–orbit coupling", "program": "dft", "known_error": "We have no test on magnets, and in our tests on 54 other crystals with direct gaps over 1.2 eV, it missed the refractive index measured below the gap by 3% on average."}, "notes": ["In a magnet one shift for all transitions is crude, and those within an ion's own shell, which colour many such crystals, are missing. If p, d or f levels of I form a band edge, spin–orbit coupling mixes them, which can brighten a weak or forbidden transition, though not one that parity forbids, and can shrink the spread between polarisations.", "The onsets share the error of HSE06's gap. In our tests on 44 magnetic insulators of 3d metals, HSE06 missed the measured gap, mostly an edge of absorption, by 0.7 eV on average, and was usually too wide.", "The remaining notes are on the crystal's structure and ground state.", "In our tests on five chlorides and bromides, the gap in r²SCAN with a U was up to 1.5 eV too narrow.", "With spin–orbit coupling a gap in r²SCAN+U+rVV10 is usually too narrow, so it needn't be nearer the real one than the gap without.", "r²SCAN+U+rVV10 can choose the wrong magnetic order, or give one to a crystal that really has none."], "caution": "Some of these results are doubtful; see the notes after them.", "values": {"refractive_index_at_long_wavelengths": 2.04, "electronic_permittivity": 4.15, "refractive_index_at_589_nm": 2.35, "refractive_index_at_589_nm_by_polarisation": {"at 47° from c": 2.2, "at 34° from a": 2.41, "along b": 2.43}, "birefringence_at_long_wavelengths": 0.068, "birefringence_at_589_nm": 0.223, "abbe_number": null, "onset_of_direct_absorption_at_1_per_μm_eV": 2.21, "onset_above_band_gap_eV": 0.12, "onset_of_direct_absorption_at_10_per_μm_eV": 2.39, "direct_absorption_at_589_nm_per_μm": 0, "efficiency_of_an_ideal_solar_cell_0.5_μm_thick_by_direct_absorption_percent": 17.9}, "structure": {"cell": {"a": 13.445, "b": 8.017, "c": 7.459, "beta": 102.83}, "sites": [["Rb", "4i", 0.3319, 0, 0.2657], ["Na", "2a", 0, 0, 0], ["Cr", "2c", 0, 0, 0.5], ["I", "4i", 0.1733, 0, 0.7873], ["I", "8j", 0.0866, 0.2434, 0.3199]], "relaxed_in": "r²SCAN+U+rVV10 (U = 1 eV on Cr)", "starting_structure": "a calculated one, made by putting other elements into a structure from the Materials Project or the Crystallography Open Database and relaxing it with the learned potential PET-OMat"}, "ground_state": {"method": "r²SCAN+U+rVV10", "program": "dft", "energy_above_hull_meV_per_atom": 16, "magnetic_order": "antiferromagnetic"}, "notes_on_the_results": {"notes": ["Every transition is moved up by 0.68 eV, which makes the least direct gap 2.12 eV, as in HSE06. The band gap in HSE06 is 2.09 eV, and without phonons nothing is absorbed between the two.", "The transition across r²SCAN+U+rVV10's least direct gap is weak: its Kane energy 2|p|²/m is 0.05 eV, as a mean over polarisations. That is summed over the 2 transitions within about 0.03 eV of the lowest. The first transition at that point whose mean Kane energy is 1 eV or more lies 2.25 eV higher.", "Some polarisation reaches 1 per μm at 2.15 eV, and at 2.34 eV all of them do, a spread of 0.19 eV. The first polarisation lies at 5° from c and the last nearly perpendicular to the bc plane, 89° apart.", "Up to 9 eV, the mean ε₂, smoothed by 0.1 eV, has peaks of 3.2 at 2.6 eV, 4.1 at 4.5 eV and 5.8 at 7.9 eV.", "The mean index rises by 0.0262 from 656 to 486 nm, for an Abbe number of 51.7, which doesn't count, since the crystal absorbs at or near those wavelengths.", "Sunlight (AM1.5G) offers 12.6 mA/cm² above the band gap of 2.09 eV, of which a film 500 nm thick on a mirror, with no reflection at its front, absorbs 10.8. With only the radiative loss of a perfect absorber with that gap, a film's efficiency would be 17.9%.", "Spin–orbit coupling, which is left out, narrows the band gap by an estimated 0.24 eV, and may move the onsets by as much. The absorption at 589 nm could then be much stronger.", "The remaining notes are on the crystal's structure and ground state.", "The crystal's relaxation began in space group P-3m1 with 10 atoms in the primitive cell, and didn't keep that symmetry.", "The ground state's band edges weren't searched for again with spin–orbit coupling, so its gap with that may be too wide."]}, "run_times": {"this_property": ["HSE06 single point with band energies (20 atoms, 12 k-points, bands at 6 k-points, spin-polarised): 76 s on 32 vCPUs (Intel Xeon).", "r²SCAN+U+rVV10 single point with independent-particle optics (20 atoms, 72 k-points, 284 bands, k·p interpolation between the k-points, spin-polarised): 7.3 min on 16 vCPUs (Intel Xeon).", "r²SCAN+U+rVV10 single point with independent-particle optics (20 atoms, 72 k-points, 1 k-point for the optics, 45 empty bands, spin-polarised): 2.5 min on 16 vCPUs (Intel Xeon).", "Together these used 3.3 vCPU-hours."]}}